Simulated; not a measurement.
{"formula": "Mg6AlBi", "space_group": "Amm2", "property": "relaxed structure and formation energy", "method": {"name": "r²SCAN", "program": "our DFT code", "known_error": "On alloys and other crystals with few anions or none in our tests, it missed measured formation enthalpies by 0.05 eV per atom and volumes by 1.5% on average. Its competing phases and elements may have used any of our builds. Put on one zero, their energies agreed within 0.13 meV per atom in nine of ten, but about one magnetic run in fifty ended in another state."}, "notes": ["A learned potential took the relaxation's first steps, and DFT finished it. No distortion of lower symmetry was looked for, except any that an order of spins or orbitals brings, so the crystal may be unstable against one.", "The values with spin–orbit coupling rest on a further run, with no atom moved. All the others leave it out. In our tests on six compounds, our DFT code and VASP differed by 0.01 eV per atom on average in the coupling's effect on the formation energy.", "The hull is built from a list of measured and predicted phases of these elements, in the same method. Most of those were relaxed by a learned potential and then loosely by DFT, which in a few left the potential's cell as it was.", "Without spin–orbit coupling, which lowers free atoms of Tl, Pb, Bi and Po, the cohesive energy is too high.", "The states at the Fermi level are averaged over about 0.1 eV.", "A label such as Mg1 counts that element's sites, in the structure's order.", "The formation energy is relative to hcp Mg, fcc Al and rhombohedral Bi."], "values": {"formation_energy_eV_per_atom": 0.011, "energy_above_hull_meV_per_atom": 118, "cohesive_energy_eV_per_atom": 2.01, "band_gap_eV": 0.0, "states_at_fermi_level_per_eV_per_atom": 0.36, "unenhanced_sommerfeld_coefficient_mJ_per_K2_per_mol_of_atoms": 0.85, "density_g_per_cm3": 3.5, "volume_Å3_per_atom": 22.63, "magnetic_order": "none", "formation_energy_with_spin_orbit_eV_per_atom": 0.022, "band_gap_with_spin_orbit_eV": 0.0, "states_at_fermi_level_with_spin_orbit_per_eV_per_atom": 0.36, "dimensions_of_bonding": 3, "is_polar": true, "nearest_neighbours_Å": {"Mg–Al": 3.01, "Mg–Mg": 3.07, "Mg–Bi": 3.13}, "neighbours": {"Mg1": "2 Al at 3.13 Å and 10 Mg at 3.14 to 3.21 Å [anticuboctahedron]", "Mg2": "2 Bi at 3.13 Å and 10 Mg at 3.13 to 3.21 Å", "Mg3": "2 Al at 3.01 and 3.33 Å, 8 Mg at 3.07 to 3.25 Å and 2 Bi at 3.18 Å [anticuboctahedron]", "Mg4": "8 Mg at 3.07 to 3.25 Å, 2 Al at 3.11 Å and 2 Bi at 3.16 and 3.18 Å [anticuboctahedron]", "Al": "10 Mg at 3.01 to 3.33 Å and 2 Bi at 3.36 Å [anticuboctahedron]", "Bi": "10 Mg (2 at 3.13, 2 at 3.16 and 6 at 3.18 Å) and 2 Al at 3.36 Å [anticuboctahedron]"}, "lowest_mixture_of_other_formulas": [{"formula": "Mg", "share_of_atoms": 0.375}, {"formula": "Mg3Al2", "space_group": "P4_132", "share_of_atoms": 0.312, "formation_energy_eV_per_atom": -0.018, "structure_is_from": "OQMD"}, {"formula": "Mg3Bi2", "space_group": "Ia-3", "share_of_atoms": 0.312, "formation_energy_eV_per_atom": -0.324, "structure_is_from": "the Materials Project"}], "energy_above_that_mixture_meV_per_atom": 118}, "structure": {"cell": {"a": 5.245, "b": 6.252, "c": 11.042}, "sites": [["Mg", "2a", 0, 0, 0], ["Mg", "2b", 0.5, 0, 0.1666], ["Mg", "4d", 0, 0.2457, 0.2477], ["Mg", "4e", 0.5, 0.2458, 0.4221], ["Al", "2a", 0, 0, 0.4826], ["Bi", "2b", 0.5, 0, 0.6724]], "relaxed_in": "r²SCAN", "before_relaxation": {"source": "a calculated one from the Alexandria database", "space_group": "Amm2", "cell": {"a": 5.333, "b": 6.305, "c": 11.029}, "sites": [["Mg", "2a", 0, 0, 0], ["Mg", "2b", 0.5, 0, 0.167], ["Mg", "4d", 0, 0.247, 0.2503], ["Mg", "4e", 0.5, 0.2466, 0.4207], ["Al", "2a", 0, 0, 0.4883], ["Bi", "2b", 0.5, 0, 0.6696]]}}, "notes_on_the_results": {"notes": ["No moments survive from a start with parallel spins."]}, "run_times": {"relaxation_and_ground_state": ["The learned potential PET-MAD, first guess at the structure, which DFT may not use (8 atoms): 17 s on 4 vCPUs (Intel Xeon).", "Our DFT code, r²SCAN single point, 4 runs (8 atoms): from 18 s (48 k-points, spin-polarised) to 32 s (504 k-points) on 4 vCPUs (Intel Xeon), summing to 90 s.", "Our DFT code, r²SCAN relaxation (8 atoms, 216 k-points, 5 steps): 10 s on 16 vCPUs (Intel Xeon).", "Our DFT code, r²SCAN single point with band energies (8 atoms, 240 k-points, bands at 211 k-points): 13 s on 16 vCPUs (Intel Xeon).", "Our DFT code, r²SCAN single point with density of states (8 atoms, 150 k-points, 1,200-point k-mesh for the density of states): 18 s on 16 vCPUs (Intel Xeon).", "Our DFT code, r²SCAN+SOC single point with density of states (8 atoms, 150 k-points, 1,200-point k-mesh for the density of states): 30 s on 16 vCPUs (Intel Xeon).", "Together these used 26 vCPU-minutes."]}}